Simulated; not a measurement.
{"formula": "Sr6AgIn3", "space_group": "P2_1/m", "property": "Bader charges", "method": {"name": "r²SCAN, with Bader's analysis of the density", "program": "our DFT code", "known_error": "In our tests on over 100 crystals, our DFT code's and VASP's mean charges of an element differed by 0.01 e in the median, and by about 0.3 e at most, in perchlorates, where our DFT code's match a calculation with all the electrons."}, "notes": ["Sites are numbered by element in the order of the structure's list, and are given only where an element's atoms differ by 0.05 e or more.", "A Bader charge is not an oxidation state: in a salt it's usually smaller, and in an alloy it also counts how the atoms share the space.", "Our own script averages the atoms' charges, and gives any maximum of the density on a bond between two like atoms of a non-metal or metalloid to those atoms.", "Electrons between the atoms, as in an electride, count as an atom's unless the density has a maximum there."], "values": {"mean_charges_e": {"Sr": 1.19, "Ag": -1.94, "In": -1.74}, "charges_of_unlike_sites_e": {"Sr1": 1.21, "Sr2": 1.24, "Sr3": 1.13, "Sr4": 1.16, "Sr5": 1.2, "Sr6": 1.22, "In1": -1.32, "In2": -2.25, "In3": -1.66}, "mean_basin_volumes_Å3": {"Sr": 24.6, "Ag": 50.7, "In": 52.3}}, "structure": {"cell": {"a": 10.093, "b": 5.691, "c": 13.339, "beta": 112.15}, "sites": [["Sr", "2e", 0.019, 0.25, 0.4151], ["Sr", "2e", 0.2542, 0.25, 0.9981], ["Sr", "2e", 0.3708, 0.25, 0.3628], ["Sr", "2e", 0.3713, 0.25, 0.6464], ["Sr", "2e", 0.6577, 0.25, 0.1676], ["Sr", "2e", 0.8296, 0.25, 0.8407], ["Ag", "2e", 0.5444, 0.25, 0.9044], ["In", "2e", 0.0737, 0.25, 0.7223], ["In", "2e", 0.7428, 0.25, 0.529], ["In", "2e", 0.98, 0.25, 0.1375]], "relaxed_in": "r²SCAN", "starting_structure": "a calculated one from the Alexandria database"}, "ground_state": {"method": "r²SCAN", "program": "our DFT code", "energy_above_hull_meV_per_atom": 48, "magnetic_order": "none"}, "run_times": {"this_property": ["Our DFT code, r²SCAN single point with Bader charges (20 atoms, 120 k-points): 58 s on 16 vCPUs (Intel Xeon)."]}}